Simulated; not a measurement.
{"formula": "K2MnH9", "space_group": "P-62m", "property": "spin–orbit splittings at the band edges", "method": {"name": "r²SCAN with spin–orbit coupling", "program": "dft", "known_error": "In our tests on 11 semiconductors with no atom heavier than tellurium, r²SCAN's split-off energies were typically 5% under the measured ones (in Carrier and Wei, arXiv:cond-mat/0403409), while its gaps are usually too narrow, and its spin splittings have had only one test against measurement (Sakano et al., arXiv:1205.3005)."}, "notes": ["The bands, and so the gap, were made self-consistent with spin–orbit coupling, with no atom moved.", "The remaining notes are on the crystal's structure and ground state.", "The gap in r²SCAN is typically 20 to 30% too narrow, by our tests."], "structure": {"cell": {"a": 9.196, "c": 5.371}, "sites": [["K", "3f", 0.4089, 0, 0], ["K", "3g", 0.7385, 0, 0.5], ["Mn", "1a", 0, 0, 0], ["Mn", "2d", "1/3", "2/3", 0.5], ["H", "3f", 0.8348, 0, 0], ["H", "6i", 0.1203, 0, 0.1981], ["H", "6k", 0.1535, 0.5219, 0.5], ["H", "12l", 0.2307, 0.6922, 0.2952]], "relaxed_in": "r²SCAN", "starting_structure": "a guess, made by putting other elements into another crystal's structure, and relaxing or resizing it with learned potentials"}, "values": {"r²SCAN_gap_without_the_coupling_eV": 4.35, "r²SCAN_gap_with_the_coupling_eV": 4.35, "valence_top_at": "A", "conduction_bottom_at": "Γ", "valence_spin_splitting_meV": 0, "valence_spin_splitting_coefficient_α_eV_Å": "under 0.05", "conduction_spin_splitting_meV": 0, "conduction_spin_splitting_coefficient_α_eV_Å": "under 0.05"}, "ground_state": {"method": "r²SCAN", "program": "dft", "energy_above_hull_meV_per_atom": 0, "magnetic_order": "none"}, "notes_on_the_results": {"notes": ["Without the coupling, neither edge is a threefold level that lies clear of the other bands, so no split-off energy is given.", "Spins at the valence edge: the band's two branches lie within 1 meV of each other. Near A they have no splitting that is linear in k, or one with a coefficient under 0.05 eV Å.", "Spins at the conduction edge: the band's two branches lie within 1 meV of each other. Near Γ they have no splitting that is linear in k, or one with a coefficient under 0.05 eV Å."]}, "run_times": {"this_property": ["r²SCAN+SOC single point with band energies (36 atoms, 45 k-points, with a search for the band edges over many further k-points): 59 s on 16 vCPUs (Intel Xeon)."]}}